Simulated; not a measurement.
{"formula": "InGaO3", "space_group": "P6_3/mmc", "property": "phonon-limited carrier mobility", "of": {"carriers": "holes"}, "method": {"name": "An attempt at the iterated Boltzmann equation with all phonons and electron–phonon matrix elements in PBEsol at the structure given, dipoles and quadrupoles included, on bands that our own script fitted to HSE06's, with spin–orbit coupling in the bands but not in the permittivities", "program": "ABINIT 10.8.3, and our DFT code for HSE06's bands"}, "notes": ["The remaining notes are on the crystal's structure and ground state.", "The gap of an oxide of Zn, Cd, In or tetravalent Sn in r²SCAN is often half the real one."], "caution": "Some of these results are doubtful; see the notes after them.", "structure": {"cell": {"a": 3.321, "c": 12.046}, "sites": [["In", "2a", 0, 0, 0], ["Ga", "2c", "1/3", "2/3", 0.25], ["O", "2b", 0, 0, 0.25], ["O", "4f", "1/3", "2/3", 0.0875]], "relaxed_in": "r²SCAN", "starting_structure": "a measured one from the Crystallography Open Database"}, "values": {"drift_mobility_300K_cm2_per_V_s": null}, "ground_state": {"method": "r²SCAN", "program": "our DFT code", "energy_above_hull_meV_per_atom": 0, "magnetic_order": "none"}, "notes_on_the_results": {"notes": ["No value is given, since our fit of PBEsol's bands to HSE06's misses some of HSE06's levels near the edge by too much. The valleys that are named are PBEsol's, so their places and number may be wrong, above all if it inverts the bands.", "The run's numbers follow all the same, and may be far off. Its mobility at 300 K came out at 5 cm²/(V s) as a mean over directions, with 3 in the basal plane and 9 along c.", "The holes lie in six valleys near k = (0.25, 0, 0) in the cell's reciprocal vectors. The valleys' places and number are PBEsol's.", "Averaged over the holes at 300 K, their conductivity mass is 2.30 mₑ as a mean over directions and their density-of-states mass, for all the valleys together, 6.79 mₑ. The mobility and that conductivity mass imply that they lose their momentum every 6.5 fs.", "With PBEsol's gap widened by 1.73 eV, and without spin–orbit coupling, the electronic permittivity is 4.0 and the static one 12.3 as a mean over directions. The difference between their inverses, 0.17, and the polar phonons' energy set how strongly those of long wavelength scatter. The highest phonon has 82 meV. At shorter wavelengths the scattering keeps more of PBEsol's own screening.", "With a third as many wavevectors for the carriers, the mobility is 17% higher, so a finer mesh would probably lower it further.", "The holes are scattered so strongly that they may be trapped as polarons and hop. Their mobility would then be far lower than this."], "on_the_method": {"known_error": "It leaves out defects, dopants, polarons and two-phonon scattering, and our tests, in which ten mobilities came out 0.7 to 3.2 times those measured, had no run that failed a check, as this one did."}}, "run_times": {"this_property": ["ABINIT, PBEsol search for band valleys with its ground state (10 atoms, bands with spin–orbit coupling): 37 min on 32 vCPUs (Intel Xeon).", "ABINIT, PBEsol DFPT electron–phonon coupling with its ground state and iterative Boltzmann mobilities (10 atoms, 50-point q-mesh, k-meshes up to 16×16×10 near the band edge, bands with spin–orbit coupling): 4.8 h on 60 vCPUs (AMD EPYC)."]}}